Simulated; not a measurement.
{"formula": "ZrTiO4", "space_group": "P2/c", "property": "point defect", "of": {"defect": "N on O's site", "site": ["O", "4g", 0.2558, 0.4355, 0.9941]}, "method": {"name": "r²SCAN supercell at one k-point, searched from several starting structures in PBEsol, relaxed in VASP, given its energies by single points in our DFT code, corrected for its size, and set against HSE06's band edges", "program": "VASP 6.6.1 for the supercells' structures, with our DFT code for their energies, our DFT code for the band edges and the permittivity, and pydefect 0.10.1 for the correction", "known_error": "Twenty-four acceptors' levels were 0.26 eV from measured ones on average, and mostly too deep; formation energies were 0.5 eV off for Schottky and Frenkel pairs, nearly all in halides, and a like calculation of neutral oxygen vacancies was 0.8 eV off. All those tests but the oxygen vacancies' had VASP's energies for the supercells, and not our DFT code's. The cells weren't relaxed again in our DFT code, which would usually change the energies only slightly. A capture's relaxation and emission peak are more sensitive to that."}, "notes": ["No charge more positive than +3 was calculated, though it may reach one, so a level may be missing, and the formation energy too high. Only the nearest neighbours are listed, so longer bonds may be left out. In such a compound of Ti, HSE06's gap may be too wide as well as too narrow, and the levels' depths err with it. The edges' error also passes into the formation energies of charged states, and of those with a shallow or localised carrier.", "The remaining notes are on the crystal's structure and ground state.", "In a wide-gap oxide of Ti, V, Nb, Ta, Mo or W, the gap in r²SCAN is typically 0 to 15% below the measured edge of absorption, by our tests."], "values": {"host_band_gap_eV": 4.74, "stable_charges": [3, -1], "further_charges_may_be_stable": true, "transition_levels": [{"charges": "+3/-1", "above_valence_band_eV": 1.91, "below_conduction_band_eV": 2.83}], "formation_energy_with_fermi_level_at_valence_band_top_eV": {"+3": null, "+2": null, "+1": null, "0": 2.9, "-1": 4.46}, "formation_energy_with_fermi_level_in_mid_gap_eV": 2.09, "growth_for_these_energies": {"favours_the_defect": "most", "chemical_potentials_from_elements_at_0_K_eV": {"N": -1.03, "O": -3.56}, "in_equilibrium_with": ["N₂ gas at 1000 K and 1 bar", "solid TiO₂ from the Materials Project", "solid TiN from the Materials Project"]}, "capture_of_a_carrier": {"charge_before": 0, "captures": "electron", "zero_phonon_line_eV": 3.18, "relaxation_energy_eV": 1.11, "mean_phonon_energy_meV": 60, "huang_rhys_factor": null, "classical_barrier_to_nonradiative_capture_eV": null, "emission_peak_if_radiative_eV": 2.07, "emission_width_at_300_K_eV": 0.67}}, "structure": {"cell": {"a": 4.901, "b": 5.186, "c": 5.047, "beta": 97.34}, "sites": [["Zr", "2e", 0, 0.237, 0.25], ["Ti", "2f", 0.5, 0.6948, 0.25], ["O", "4g", 0.239, 0.0776, 0.5915], ["O", "4g", 0.2558, 0.4355, 0.9941]], "relaxed_in": "r²SCAN", "starting_structure": "a calculated one from the Alexandria database"}, "ground_state": {"method": "r²SCAN", "program": "our DFT code", "energy_above_hull_meV_per_atom": 5, "magnetic_order": "none"}, "notes_on_the_results": {"notes": ["Charges from +3 to −1 were calculated, in a supercell of 96 atoms whose images lie 10.4 Å apart. There, at one mean-value k-point, away from Γ, VASP relaxed 17 defect structures with PBEsol, and then, with r²SCAN, the best at each charge that the defect held. A relaxation stops, often at its first step in the second functional, once it is predicted to gain under 4 meV more in the first or 8 meV in the second, and that gain is counted. One that runs out of steps may have up to 50 meV left. The size correction (after Kumagai and Oba) uses a static permittivity of 20 to 43 by axis. Of two sites it is on the one that is lowest at a charge of −1, by 0.36 eV in PBEsol. Its other charges were started only there, and on another site its levels may differ.", "Aligned by the mean electrostatic potential, HSE06's valence-band top lies 0.70 eV below r²SCAN's, and its conduction-band bottom 0.58 eV above r²SCAN's, whose gap is 3.46 eV with the supercell's settings. Unless it is said below, a deep level stays put while those edges move, so its depth changes by that edge's shift.", "The formation energies and levels are from single points in our DFT code with r²SCAN, at the same k-point, on the structures that VASP relaxed: the perfect cell's and the defect's at charges of +3, +2, +1, 0 and −1. The elements' energies are our DFT code's too, as the chemical potentials are. The structures, the spins, the orbitals that decide which states count and the relaxation that follows a capture are VASP's. So are r²SCAN's own gap and band edges above, and the energy by which the perfect crystal traps a carrier, which therefore compares only roughly with the energies here.", "The level (+3/−1) takes more than one electron at once, but a charge between may be stable, so a negative U isn't shown.", "At a charge of −1, it has 2 Ti at 1.91 to 2.00 Å and 2 Zr at 2.16 to 2.29 Å, where O had 2 Ti at 1.95 to 2.12 Å and 2 Zr at 2.17 to 2.36 Å. At a charge of +3, it has 2 O at 1.41 to 1.45 Å, 1 Ti at 2.06 Å and 1 Zr at 2.34 Å, where O had 2 Ti at 1.95 to 2.12 Å and 2 Zr at 2.17 to 2.36 Å (of which 1 Zr is now 3.43 Å away and 1 Ti is now 3.32 Å away), and lies 1.4 Å off the site.", "At a charge of +1 it or the atoms near it can rearrange, but the best such structure that was found didn't come out stable: it has 1 O at 1.48 Å, 1 Ti at 1.97 Å and 2 Zr at 2.28 to 2.38 Å, where O had 2 Ti at 1.95 to 2.12 Å and 2 Zr at 2.17 to 2.36 Å (of which 1 Ti is now 2.92 Å away), and lies 0.7 Å off the site.", "These energies put the crystal 5 meV per atom above its competing phases of other formulas, which is within the functional's error, so it is taken as level with them, which narrows the chemical potentials' range or fixes them.", "At a charge of 0 the defect can capture an electron from the conduction-band bottom, which frees 3.18 eV. The atoms then move, by 2.1 amu^½ Å in mass-weighted distance, and give 1.11 eV to phonons, so the emission peaks at 2.07 eV. Of that relaxation, 0.27 eV is the correction for the cell's size, mostly for the ions' polarisation beyond it. The motion and its forces are only those within the cell. By the forces that set off that motion, the phonons' mean energy is 60 meV. That makes the band 0.61 eV wide at half its height in the cold, and 0.67 eV at 300 K. The classical barrier to capture and the Huang–Rhys factor are too sensitive to the small forces that were left on the initial structure to be given. Any error in HSE06's gap passes into these energies. This capture is at the level (0/−1), 1.56 eV above the valence-band top and 3.18 eV below the conduction-band bottom. That isn't among the levels above, since the state at a charge of 0 misses being stable by 0.35 eV where it comes nearest. In that state, with one unpaired electron and 57% of the atoms' spin on one N, it has 2 Ti at 1.95 to 2.19 Å and 2 Zr at 2.26 to 2.36 Å, where O had 2 Ti at 1.95 to 2.12 Å and 2 Zr at 2.17 to 2.36 Å. Stiff modes rule the phonons' mean energy, so a Huang–Rhys factor made from it would be a lower bound. The electron is taken from its band's edge, though by this method it first traps itself in this crystal, by 0.45 eV, which would lower the zero-phonon line by as much. In our tests in GaN, this method's emission peaks were 0.15 to 0.9 eV too low.", "N₂ and O₂ are taken as no richer than at 1000 K and 1 bar, and all else is at 0 K. With the Fermi level near enough to the valence-band top, or less than 0.29 eV below the conduction-band bottom, its energy is below zero, so it would form until it had pushed the Fermi level back.", "With two or more holes, this defect may have a lower structure than the search found, since the atoms around it can then bond or move in more ways than were tried. So the values that this is likeliest to change aren't given, and the others are for the structures that were found."]}, "run_times": {"this_property": ["Our DFT code, r²SCAN single point (12 atoms, 90 k-points): 8 s on 4 vCPUs (AMD EPYC).", "Our DFT code, HSE06 single point with band energies (12 atoms, 40 k-points, bands at 6 k-points): 50 s on 16 vCPUs (AMD EPYC).", "Our DFT code, r²SCAN single point with band energies (12 atoms, 160 k-points, bands at 4 k-points): 12 s on 4 vCPUs (AMD EPYC).", "Our DFT code, r²SCAN DFPT Γ-point phonons, permittivity and Born charges with their ground state (12 atoms, 90 k-points, further k-points of its own for the field's response): 20 s on 16 vCPUs (AMD EPYC).", "pydefect, finite-size charge corrections, 20 runs: 2 to 5 s each on 4 vCPUs (AMD EPYC), summing to 66 s.", "Our DFT code, r²SCAN single point, 6 runs (96 atoms, 1 k-point): from 26 s (charged cell) to 67 s (spin-polarised) on 4 vCPUs (Intel Xeon), summing to 4.0 min.", "Its runs, timed or not, include those on the perfect crystal, and any on an element, but not those behind its hull of competing phases."]}}